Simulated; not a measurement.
{"formula": "Ba8Sr2Ga", "space_group": "C2/m", "property": "altermagnetism and spin splitting", "method": {"name": "r²SCAN", "program": "dft", "known_error": "Its classing of a given order agreed with a second analysis for all 137 antiferromagnets in our tests, so it is as sure as the calculated order and structure."}, "caution": "The crystal's structure or ground state is in some doubt; see the notes after the results.", "structure": {"cell": {"a": 23.022, "b": 6.43, "c": 8.635, "beta": 94.74}, "sites": [["Ba", "4i", 0.0877, 0, 0.3561], ["Ba", "4i", 0.1293, 0, 0.858], ["Ba", "4i", 0.3138, 0, 0.8704], ["Ba", "4i", 0.4814, 0, 0.2156], ["Sr", "4i", 0.2878, 0, 0.375], ["Ga", "2a", 0, 0, 0]], "relaxed_in": "r²SCAN", "starting_structure": "a calculated one from the Alexandria database"}, "values": {"is_altermagnet": false, "largest_spin_moment_within_a_sphere_μB": 0.23}, "ground_state": {"method": "r²SCAN", "program": "dft", "energy_above_hull_meV_per_atom": 55, "magnetic_order": "antiferromagnetic"}, "notes_on_the_results": {"notes": ["In the calculated order, spins are opposed in all of the Ga–Ga pairs at 6.43 Å and in all at 8.64 Å. The real crystal's pattern can be another.", "It isn't an altermagnet, since a translation takes one spin's atoms to the other's, which makes the two spins' bands the same at every k-point. None of the orders that were searched is one.", "The remaining notes are on the crystal's structure and ground state.", "DFT often gives a metal weak moments that the real one lacks, so this one's may not be real.", "In its magnetic order, a distortion strains the crystal by up to 0.3% and shifts atoms by up to 0.07 Å, which is averaged out in the structure that is given."]}}